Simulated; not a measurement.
{"formula": "Mg2InGa", "space_group": "P4/mmm", "property": "Bader charges", "method": {"name": "r²SCAN, with Bader's analysis of the density", "program": "our DFT code", "known_error": "In our tests on over 100 crystals, our DFT code's and VASP's mean charges of an element differed by 0.01 e in the median, and by about 0.3 e at most, in perchlorates, where our DFT code's match a calculation with all the electrons."}, "notes": ["A Bader charge is not an oxidation state: in a salt it's usually smaller, and in an alloy it also counts how the atoms share the space.", "Our own script averages the atoms' charges, and gives any maximum of the density on a bond between two like atoms of a non-metal or metalloid to those atoms.", "Electrons between the atoms, as in an electride, count as an atom's unless the density has a maximum there."], "values": {"mean_charges_e": {"Mg": 1.47, "In": -1.53, "Ga": -1.42}, "mean_basin_volumes_Å3": {"Mg": 7.4, "In": 36.0, "Ga": 31.6}}, "structure": {"cell": {"a": 4.418, "c": 4.223}, "sites": [["Mg", "2e", 0, 0.5, 0.5], ["In", "1a", 0, 0, 0], ["Ga", "1c", 0.5, 0.5, 0]], "relaxed_in": "r²SCAN", "starting_structure": "a calculated one from the Alexandria database"}, "ground_state": {"method": "r²SCAN", "program": "our DFT code", "energy_above_hull_meV_per_atom": 41, "magnetic_order": "none"}, "run_times": {"this_property": ["Our DFT code, r²SCAN single point with Bader charges (4 atoms, 2,592 k-points): 34 s on 4 vCPUs (Intel Xeon)."]}}